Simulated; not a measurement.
{"formula": "C18H16O4", "space_group": "P2_1", "property": "relaxed structure and formation energy", "method": {"name": "r²SCAN+rVV10", "program": "dft", "known_error": "On molecular and organic crystals with hydrogen in our tests, none with a Hubbard U, it put 14 formation energies 0.1 eV per atom below their measured enthalpies, and made volumes 5% too small, on average. Its competing phases and elements may have used any of our builds. Put on one zero, their energies agreed within 0.13 meV per atom in nine of ten, but about one magnetic run in fifty ended in another state."}, "notes": ["The hull is built from a list of measured and predicted phases of these elements, in the same method. Most of those were relaxed by a learned potential and then loosely by DFT, which in a few left the potential's cell as it was.", "The formation energy leaves out zero-point energy, which matters with so much hydrogen.", "The cohesive energy is relative to free atoms, and not to free molecules.", "An organic compound can lie far above the hull and still keep, since its bonds change only over high barriers.", "The groups are judged by their atoms' distances, and leave out bonds to metals.", "A label such as C1 counts that element's sites, in the structure's order.", "The formation energy is relative to graphite, H₂ molecules and O₂ molecules.", "Our list of phases has no other structure of this formula, so none was compared.", "In a crystal of molecules, the gap in r²SCAN+rVV10 was typically 35 to 45% narrower than by G₀W₀ in our tests."], "caution": "Some of these results are doubtful; see the notes after them.", "values": {"formation_energy_eV_per_atom": -0.21, "energy_above_hull_meV_per_atom": 195, "cohesive_energy_eV_per_atom": 5.15, "band_gap_eV": 2.51, "gap_is_direct": false, "least_direct_gap_eV": 2.55, "density_g_per_cm3": 1.42, "volume_Å3_per_atom": 9.15, "magnetic_order": "none", "covalent_groups_of_non_metals_per_formula_unit": {"C18H16O4": 1}, "dimensions_of_bonding": 0, "is_polar": true, "nearest_neighbours_Å": {"C–H": 1.08, "C–O": 1.21, "C–C": 1.35}, "neighbours": {"C1 and C15": "3 H at 1.09 Å and 1 O at 1.44 Å", "C2, C3, C8, C12, C14, C16 and C17": "1 H at 1.08 to 1.09 Å and 2 C at 1.35 to 1.45 Å (C–C–C 109 to 122°)", "C4 and C18": "2 O at 1.21 to 1.33 Å (124 to 125° apart) and 1 C at 1.52 to 1.53 Å", "C5": "2 H at 1.10 Å (105° apart) and 2 C at 1.50 Å (C–C–C 103°)", "C6, C7, C9 and C11": "3 C at 1.39 to 1.50 Å", "C10": "3 C (1 at 1.35 and 2 at 1.50 Å)", "C13": "1 H at 1.09 Å and 3 C (1 at 1.50, 1 at 1.52 and 1 at 1.53 Å)", "H1, H2, H3, H4, H5, H6, H7, H8, H9, H10, H11, H12, H13, H14, H15 and H16": "1 C at 1.08 to 1.10 Å", "O1 and O3": "1 C at 1.21 Å", "O2 and O4": "2 C at 1.33 to 1.44 Å (116 to 117° apart)"}, "lowest_mixture_of_other_formulas": [{"formula": "C", "share_of_atoms": 0.421}, {"formula": "H2O", "space_group": "R-3", "share_of_atoms": 0.316, "formation_energy_eV_per_atom": -1.067, "structure_is_from": "the Materials Project"}, {"formula": "CH4", "space_group": "I-43m", "share_of_atoms": 0.263, "formation_energy_eV_per_atom": -0.258, "structure_is_from": "the Materials Project"}], "energy_above_that_mixture_meV_per_atom": 195}, "structure": {"cell": {"a": 8.22, "b": 6.021, "c": 14.049, "beta": 89.22}, "sites": [["C", "2a", -0.0203, 0, 0.0963], ["C", "2a", 0.1311, 0.9483, 0.4568], ["C", "2a", 0.1607, 0.9488, 0.553], ["C", "2a", 0.1192, 0.3179, 0.1508], ["C", "2a", 0.1739, 0.7296, 0.2969], ["C", "2a", 0.1874, 0.7696, 0.4017], ["C", "2a", 0.2452, 0.7724, 0.5973], ["C", "2a", 0.2752, 0.773, 0.696], ["C", "2a", 0.2699, 0.5925, 0.4426], ["C", "2a", 0.2594, 0.5111, 0.2837], ["C", "2a", 0.3008, 0.5874, 0.5415], ["C", "2a", 0.3541, 0.5981, 0.7382], ["C", "2a", 0.2816, 0.393, 0.1906], ["C", "2a", 0.3135, 0.4353, 0.3682], ["C", "2a", 0.3676, 0.128, 0.942], ["C", "2a", 0.4072, 0.4152, 0.6835], ["C", "2a", 0.3822, 0.4112, 0.5868], ["C", "2a", 0.3714, 0.5374, 0.1175], ["H", "2a", -0.0697, 0.0876, 0.0354], ["H", "2a", 0.0148, 0.8311, 0.0784], ["H", "2a", 0.1085, 0.5016, 0.8452], ["H", "2a", 0.0475, 0.7215, 0.2729], ["H", "2a", 0.0659, 0.0852, 0.4246], ["H", "2a", 0.1198, 0.0868, 0.5967], ["H", "2a", 0.2341, 0.9129, 0.7385], ["H", "2a", 0.2441, 0.0744, 0.9278], ["H", "2a", 0.2304, 0.8621, 0.2542], ["H", "2a", 0.3758, 0.603, 0.8142], ["H", "2a", 0.4, 0.0871, 1.0148], ["H", "2a", 0.3796, 0.2816, 0.3784], ["H", "2a", 0.3565, 0.2466, 0.2029], ["H", "2a", 0.4674, 0.276, 0.7171], ["H", "2a", 0.4236, 0.2705, 0.545], ["H", "2a", 0.3828, 0.3057, 0.9293], ["O", "2a", -0.0004, 0.4326, 0.1427], ["O", "2a", 0.1282, 0.1038, 0.1274], ["O", "2a", 0.3089, 0.665, 0.0626], ["O", "2a", 0.4687, 0.0035, 0.8764]], "relaxed_in": "r²SCAN+rVV10", "before_relaxation": {"source": "a measured one from the Crystallography Open Database", "space_group": "P2_1", "cell": {"a": 7.916, "b": 6.284, "c": 14.983, "beta": 93.66}, "sites": [["C", "2a", 0.035, 0, 0.0757], ["C", "2a", 0.1337, 0.9566, 0.4216], ["C", "2a", 0.1451, 0.9676, 0.5135], ["C", "2a", 0.147, 0.2938, 0.1571], ["C", "2a", 0.1979, 0.7242, 0.2831], ["C", "2a", 0.1988, 0.7775, 0.3802], ["C", "2a", 0.2198, 0.8007, 0.5663], ["C", "2a", 0.2241, 0.8068, 0.661], ["C", "2a", 0.2752, 0.6136, 0.4293], ["C", "2a", 0.2838, 0.5125, 0.283], ["C", "2a", 0.2878, 0.6188, 0.5242], ["C", "2a", 0.2894, 0.6409, 0.711], ["C", "2a", 0.3116, 0.386, 0.2001], ["C", "2a", 0.3293, 0.4506, 0.3675], ["C", "2a", 0.3553, 0.1804, 0.9084], ["C", "2a", 0.357, 0.4618, 0.6695], ["C", "2a", 0.3576, 0.4517, 0.5779], ["C", "2a", 0.3925, 0.5168, 0.1288], ["H", "2a", 0.0168, 0.0507, 0.0154], ["H", "2a", 0.0564, 0.8496, 0.0751], ["H", "2a", 0.0639, 0.5276, 0.8922], ["H", "2a", 0.0832, 0.715, 0.2564], ["H", "2a", 0.0837, 0.0662, 0.3877], ["H", "2a", 0.1031, 0.0867, 0.5415], ["H", "2a", 0.1818, 0.9251, 0.6894], ["H", "2a", 0.2399, 0.1973, 0.8856], ["H", "2a", 0.2601, 0.8293, 0.2509], ["H", "2a", 0.2893, 0.6464, 0.7731], ["H", "2a", 0.358, 0.1075, 0.9648], ["H", "2a", 0.3857, 0.3252, 0.3837], ["H", "2a", 0.3875, 0.2673, 0.2168], ["H", "2a", 0.4013, 0.3499, 0.7042], ["H", "2a", 0.4044, 0.3341, 0.5511], ["H", "2a", 0.407, 0.3179, 0.9165], ["O", "2a", 0.0101, 0.3767, 0.1569], ["O", "2a", 0.1787, 0.1082, 0.1191], ["O", "2a", 0.3229, 0.5741, 0.0601], ["O", "2a", 0.4474, 0.0572, 0.8454]]}}, "measured": ["The calculation began from the structure of COD 1504976 (Hu et al., Organic letters, 2008, doi:10.1021/ol802301e)."], "notes_on_the_results": {"notes": ["DFT reaches this structure both by itself and after a learned potential has taken the relaxation's first steps. No distortion of lower symmetry was looked for, except any that an order of spins or orbitals brings, so the crystal may be unstable against one.", "The crystal's relaxation moved far from the starting structure.", "Its volume ends 7% smaller and its cell's c ends 6% shorter than in the measured structure from which it began. The calculation leaves out thermal and zero-point expansion.", "The strongest bonds, judged by their lengths, form separate C₁₈H₁₆O₄ groups, and the shortest contact between those is H–H at 2.21 Å. Between atoms other than H it is O–O at 3.16 Å.", "No moments survive from a start with parallel spins.", "The band gap is indirect, from Γ to the zone-boundary point k = (0.5, 0, 0.5). The least direct gap lies at the zone-boundary point k = (0, 0, 0.5). Here k is in the reciprocal axes of the conventional cell."]}, "run_times": {"relaxation_and_ground_state": ["The learned potential PET-MAD, first guess at the structure, which DFT may not use (76 atoms): 68 s on 4 vCPUs (AMD EPYC).", "r²SCAN+rVV10 single point, 2 runs (76 atoms, 18 k-points, spin-polarised): 14 s each on 16 vCPUs (AMD EPYC).", "r²SCAN+rVV10 relaxation, 5 runs (76 atoms): from 12 s (12 k-points, 6 steps) to 74 s (8 k-points, 20 steps) on 16 vCPUs, summing to 3.7 min.", "r²SCAN+rVV10 single point with band energies, 2 runs (76 atoms, 18 k-points): 14 s (bands at 26 k-points) and 63 s (bands at 43 k-points) on 16 vCPUs.", "Together these used 91 vCPU-minutes."]}}